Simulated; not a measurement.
{"formula": "TiVIr2", "space_group": "P4/mmm", "property": "magnetic ground state among collinear orders", "method": {"name": "r²SCAN", "program": "dft", "known_error": "On metals of V to Ni other than oxides and halides in our tests, it told rightly whether a magnet has a net moment or is an antiferromagnet in 82 of 96, made strong magnets' net moments 14% too large on average, and gave moments to 13 of 22 that have no magnetic order. Its competing phases and elements may have used any of our builds. Put on one zero, their energies agreed within 0.13 meV per atom in nine of ten, but about one magnetic run in fifty ended in another state."}, "notes": ["The moments are spins alone, and a site's is that within a sphere whose radius is about 0.4 of its atom's shortest bond.", "The values with spin–orbit coupling rest on a further run, with no atom moved and the spins started along c. All the others leave it out.", "Plain r²SCAN's moments in the antiferromagnetic metals that we tested were about right where the measured ones are large, but 1 to 2 μB too high where those are about 2 μB or less. Plain r²SCAN also gives moments, small or large, to many metals that have no magnetic order."], "caution": "Some of these results are doubtful; see the notes after them.", "values": {"magnetic_order": "antiferromagnetic", "kind_of_order_is_decided_in_this_method": true, "net_moment_μB_per_formula_unit": 0.0, "site_moments_μB": {"V": [1.39, -1.39]}, "with_spin_orbit": {"sizes_of_spin_moments_μB": {"V": 1.35}}, "without_it_on_the_same_k_points": {"sizes_of_spin_moments_μB": {"V": 1.35}}, "list_of_orders": [{"order": "the ground state's order (spins opposed in all of the V–V pairs at 3.56 Å and half at 4.02 Å)", "energy_meV_per_magnetic_atom": -26}, {"order": "spins opposed in none of the V–V pairs at 3.56 Å and half at 4.02 Å", "energy_meV_per_magnetic_atom": -24}, {"order": "spins opposed in half of the V–V pairs at 3.56 Å and half at 4.02 Å", "energy_meV_per_magnetic_atom": -12.0}, {"order": "spins opposed in all of the V–V pairs at 3.56 Å and none at 4.02 Å", "energy_meV_per_magnetic_atom": -3.2}, {"order": "parallel spins", "energy_meV_per_magnetic_atom": 0}]}, "structure": {"cell": {"a": 4.022, "c": 3.556}, "sites": [["Ti", "1a", 0, 0, 0], ["V", "1c", 0.5, 0.5, 0], ["Ir", "2e", 0, 0.5, 0.5]], "relaxed_in": "r²SCAN", "starting_structure": "a calculated one from the Alexandria database"}, "ground_state": {"method": "r²SCAN", "program": "dft", "energy_above_hull_meV_per_atom": 51}, "notes_on_the_results": {"notes": ["By their coarse meshes of k-points, the list's energies can be several meV off.", "Spins are opposed in all of the V–V pairs at 3.56 Å and in half at 4.02 Å. The spins form alternating (101) layers, 2.7 Å apart.", "This is the lowest state found from ten collinear starts. The list's distances and energies, per V, are from rougher runs with fewer k-points, on the structure relaxed from parallel spins. With the two compared states relaxed and with the full k-points, this state lies 36 meV per V below parallel spins. The list leaves out further states, from +5.1 up."]}}